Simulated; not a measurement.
{"formula": "HfMnPt2", "space_group": "P4/mmm", "property": "altermagnetism and spin splitting", "method": {"name": "r²SCAN", "program": "dft", "known_error": "Its classing of a given order agreed with a second analysis for all 137 antiferromagnets in our tests, so it is as sure as the calculated order and structure."}, "notes": ["In the calculated order, spins are opposed in all of the Mn–Mn pairs at 3.85 Å and in none at 4.09 Å. The real crystal's pattern can be another.", "The values leave out spin–orbit coupling.", "The remaining notes are on the crystal's structure and ground state.", "r²SCAN can give a metal moments that are too large, or that the real one lacks, and can choose the wrong order."], "caution": "The crystal's structure or ground state is in some doubt; see the notes after the results.", "values": {"is_altermagnet": false, "largest_spin_moment_within_a_sphere_μB": 3.84}, "structure": {"cell": {"a": 4.09, "c": 3.853}, "sites": [["Hf", "1a", 0, 0, 0], ["Mn", "1c", 0.5, 0.5, 0], ["Pt", "2e", 0, 0.5, 0.5]], "relaxed_in": "r²SCAN", "starting_structure": "a calculated one from the Alexandria database"}, "ground_state": {"method": "r²SCAN", "program": "dft", "energy_above_hull_meV_per_atom": 93, "magnetic_order": "antiferromagnetic"}, "notes_on_the_results": {"notes": ["It isn't an altermagnet, since a translation takes one spin's atoms to the other's, which makes the two spins' bands the same at every k-point. None of the orders that were searched is one.", "The remaining notes are on the crystal's structure and ground state.", "Against the structure on which the magnetic orders were first compared, the lowest one's relaxation strains the crystal by up to 1.8%."]}}